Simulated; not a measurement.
{"formula": "Er3Co2Ge4", "space_group": "C2/m", "property": "magnetic ground state among collinear orders", "method": {"name": "r²SCAN", "program": "our DFT code", "known_error": "On metals of V to Ni other than oxides and halides in our tests, it told rightly whether a magnet has a net moment or is an antiferromagnet in 82 of 96, made strong magnets' net moments 14% too large on average, and gave moments to 13 of 22 that have no magnetic order. Its competing phases and elements may have used one too. Put on one zero, their energies agreed within 0.13 meV per atom in nine of ten, but about one magnetic run in fifty ended in another state."}, "notes": ["The moments are spins alone, and a site's is that within a sphere whose radius is about 0.4 of its atom's shortest bond.", "Er is calculated as trivalent, with its 4f electrons held in the core, so their moment and levels are left out. Its PAW file is pslibrary's, regenerated with an added f projector that was set by agreement with VASP.", "r²SCAN puts the magnetic metals Cr, Fe and Co too low in energy beside many of their compounds, so one that has been made can seem unstable, most of all where that element is among its competing phases.", "r²SCAN can give a metal moments that are too large, or that the real one lacks, and can choose the wrong order."], "caution": "Some of these results are doubtful; see the notes after them.", "values": {"magnetic_order_without_4f_moments": "antiferromagnetic", "kind_of_order_is_decided_in_this_method": true, "net_moment_without_4f_moments_μB_per_formula_unit": 0.0, "site_moments_without_4f_moments_μB": {"Co": [1.13, -1.13]}, "list_of_orders": [{"order": "spins opposed in none of the Co–Co pairs at 3.03 Å, all at 4.95 Å and none at 5.86 Å", "energy_meV_per_magnetic_atom": -10.0}, {"order": "the ground state's order (spins opposed in half of the Co–Co pairs at 3.03 Å, all at 4.95 Å and all at 5.86 Å)", "energy_meV_per_magnetic_atom": -6.8}, {"order": "parallel spins", "energy_meV_per_magnetic_atom": 0}, {"order": "spins opposed in half of the Co–Co pairs at 3.03 Å, none at 4.95 Å and all at 5.86 Å", "energy_meV_per_magnetic_atom": 0.8}, {"order": "spins opposed in all of the Co–Co pairs at 3.03 Å, none at 4.95 Å and none at 5.86 Å", "energy_meV_per_magnetic_atom": 24}]}, "structure": {"cell": {"a": 10.48, "b": 4.131, "c": 7.957, "beta": 107.99}, "sites": [["Er", "2a", 0, 0, 0], ["Er", "4i", 0.3738, 0, 0.3088], ["Co", "4i", 0.3117, 0, 0.633], ["Ge", "4i", 0.0947, 0, 0.4], ["Ge", "4i", 0.291, 0, 0.9214]], "relaxed_in": "r²SCAN", "starting_structure": "a calculated one from the Materials Project"}, "ground_state": {"method": "r²SCAN", "program": "our DFT code", "energy_above_hull_meV_per_atom": 5}, "notes_on_the_results": {"notes": ["By their coarse meshes of k-points, the list's energies can be several meV off.", "Spins are opposed in half of the Co–Co pairs at 2.95 Å and in all at 4.13 Å. The spins form (110) layers 1.4 to 2.4 Å apart, two up and two down.", "This is the lowest state found from 13 collinear starts. The list's distances and energies, per Co, are from rougher runs with fewer k-points, on the structure relaxed from parallel spins. With the two compared states relaxed and with the full k-points, this state lies 14.8 meV per Co below parallel spins. The order that is lowest in the list ends 4.3 meV per Co above this one. The list leaves out further states, from +3.3 up."]}}